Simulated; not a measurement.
{"formula": "Cs2RuCl5F", "space_group": "I4mm", "property": "Mössbauer parameters", "of": {"nucleus": "99Ru"}, "method": {"name": "r²SCAN+rVV10", "program": "dft", "known_error": "In our tests its isomer shifts missed 11 measured ones by 0.06 mm/s on average, of a range of 1.9."}, "notes": ["The parameters are for atoms at rest. Velocities are for the γ ray of 89.4 keV. The coupling is eQVzz, for the excited level's tabulated quadrupole moment Q of +231 mb (Stone, IAEA, INDC(NDS)-0833, 2021).", "The hyperfine field rests on the calculated magnetic order, leaves out its orbital and dipolar parts, which can be as large, and isn't given as a value. In our tests on two oxides, with parallel spins, it was 0.9 and 2.9 times the measured one.", "The isomer shift is against Ru metal, from the density at the nucleus by a straight line that is fitted to the measured shifts of 11 sites. Four of those are complex ions, which we calculated in salts of our own choice. We haven't compared this nucleus's calculated couplings with measured ones.", "The gradients are those of the magnetic state, whose order, uneven filling of the orbitals or slight distortion can give a site a gradient or an asymmetry that the structure's symmetry forbids.", "The gradient at Ru depends on how its open d shell is filled, which spin–orbit coupling, left out here, can change. In our tests on four salts of Fe with nearly degenerate d orbitals, the splittings were mostly 1.6 to 3 times too large.", "The remaining notes are on the crystal's structure and ground state.", "Without a U, the gap in r²SCAN+rVV10 of a compound with moments on an open d shell can be several times too narrow.", "r²SCAN+rVV10 can choose the wrong magnetic order, or give one to a crystal that really has none."], "caution": "The crystal's structure or ground state is in some doubt; see the notes after the results.", "structure": {"cell": {"a": 7.147, "c": 9.915}, "sites": [["Cs", "4b", 0, 0.5, 0], ["Ru", "2a", 0, 0, 0.2475], ["Cl", "2a", 0, 0, 0.0156], ["Cl", "8c", 0.233, 0.233, 0.2509], ["F", "2a", 0, 0, 0.4393]], "relaxed_in": "r²SCAN+rVV10", "starting_structure": "a calculated one from the Alexandria database"}, "values": {"sites": {"Ru": {"isomer_shift_mm_per_s": -0.34, "quadrupole_coupling_mm_per_s": 1.42, "Vzz_1e21_V_per_m2": 18.3, "asymmetry": 0, "Vzz_axis": "along c (towards a neighbouring F)", "contact_hyperfine_field_T": null}}}, "ground_state": {"method": "r²SCAN+rVV10", "program": "dft", "energy_above_hull_meV_per_atom": 11, "magnetic_order": "antiferromagnetic"}, "notes_on_the_results": {"notes": ["At Ru the calculation gives a contact hyperfine field of size 36.4 T.", "By Löwdin's projections, Ru's d orbitals hold 6.40 electrons, and dxy + dx²−y² − (dxz + dyz)/2 − dz² is +0.78, with z along the axis of Vzz. These counts move charge from anions to cations, so they compare only between sites with like neighbours, and to about 0.03 electron. A positive imbalance makes Vzz more positive, but uneven p orbitals, which aren't counted, often outweigh it.", "The remaining notes are on the crystal's structure and ground state.", "The ground state leaves out spin–orbit coupling, which is strong on Ru, and can change or remove the moments, and with them the order and any gap."]}, "run_times": {"this_property": ["r²SCAN+rVV10 single point with electric field gradients (18 atoms, 72 k-points, spin-polarised): 24 s on 16 vCPUs (AMD EPYC).", "r²SCAN+rVV10 single point (18 atoms, 72 k-points, spin-polarised): 69 s on 16 vCPUs (Intel Xeon).", "Together these used 25 vCPU-minutes."]}}